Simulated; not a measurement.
{"formula": "TbAl2Si2", "space_group": "P-3m1", "property": "electron–phonon coupling and superconductivity", "method": {"name": "Harmonic phonons and their coupling to the electrons by linear response in r²SCAN, without spin–orbit coupling, and then the isotropic Eliashberg equations, with an assumed μ* of 0.13, the conventional value (arXiv:cond-mat/9604124), which we take at the phonons' root mean square energy", "program": "our DFT code", "known_error": "In our tests on 39 superconductors it gave 0.3 to 5.5 times the measured transition temperature, and typically 1.3 times, on 20 its λ was typically 1.5 times the value inferred from experiment, and a few metals that hardly superconduct, or don't, got transitions of up to 12 K, but no crystal in those tests has 4f moments."}, "notes": ["The mesh of phonons stands for a supercell 13 Å wide. The electrons' smearing of 0.4 eV, with which the phonons were calculated, can hide a weak charge-density wave. For the sums over the Fermi surface, the phonons and their coupling were interpolated onto a much denser mesh.", "With an eighth of the points on the mesh for the Fermi surface, λ comes out within 1%. The full mesh's density of states is within 3% of the converged one. The phonons' own mesh wasn't refined. At q = (0.5, 0, 0) and q = (0.5, 0, 0.5) in the reciprocal axes of the cell that is given, where a distortion would double the primitive cell, the phonons are merely interpolated, so an instability there could be missed.", "The 4f moments of Tb, which would break the pairs and could remove any transition, are left out.", "A transition temperature of zero means that none was found down to 0.1 K.", "The remaining notes are on the crystal's structure and ground state.", "Tb is calculated as trivalent, with its 4f electrons held in the core, so their moment and levels are left out. Its PAW file is pslibrary's, regenerated with an added f projector that was set by agreement with VASP."], "structure": {"cell": {"a": 4.178, "c": 6.629}, "sites": [["Tb", "1a", 0, 0, 0], ["Al", "2d", "1/3", "2/3", 0.3578], ["Si", "2d", "1/3", "2/3", 0.7382]], "relaxed_in": "r²SCAN", "starting_structure": "a measured one from the Crystallography Open Database"}, "values": {"electron_phonon_coupling_lambda": 0.29, "lambda_by_the_element_that_moves": {"Tb": 0.09, "Al": 0.1, "Si": 0.09}, "three_lowest_branches_share_of_lambda_percent": 36, "most_strongly_coupled_share_of_the_zone_that_gives_half_of_lambda_percent": 39, "superconducting_temperature_without_4f_moments_K": 0.0, "superconducting_temperature_at_other_mu_star_without_4f_moments_K": {"0.10": 0, "0.16": 0}, "superconducting_temperature_anisotropic_without_4f_moments_K": 0.0, "sommerfeld_coefficient_with_phonon_enhancement_mJ_per_K2_per_mol_of_formula_units": 4.7, "states_of_both_spins_at_fermi_level_per_eV_per_atom": 0.31, "plasma_energy_eV": 4.7, "root_mean_square_fermi_speed_1e6_m_per_s": 0.75, "coupling_weighted_logarithmic_mean_phonon_energy_meV": 20, "coupling_weighted_root_mean_square_phonon_energy_meV": 28, "lambda_times_mean_square_phonon_energy_meV2": 220, "phonon_energy_below_which_half_of_lambda_lies_meV": 20, "highest_phonon_energy_meV": 48}, "ground_state": {"method": "r²SCAN", "program": "our DFT code", "energy_above_hull_meV_per_atom": 0, "magnetic_order_without_4f_moments": "none"}, "run_times": {"this_property": ["Our DFT code, r²SCAN single point, 2 runs (5 atoms): 4 s (144 k-points) and 9 s (1,125 k-points) on 4 vCPUs (Intel Xeon).", "Our DFT code, r²SCAN relaxation (5 atoms, 450 k-points, 2 steps): 6 s on 4 vCPUs (Intel Xeon).", "Our DFT code, r²SCAN DFPT electron–phonon coupling with its ground state, Boltzmann resistivity and Eliashberg equations (5 atoms, 486 k-points, 18-point q-mesh, 9,216-point fine k- and q-mesh): 11 min on 16 vCPUs (Intel Xeon).", "Together these used 3.1 vCPU-hours."]}}